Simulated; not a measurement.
{"formula": "TiVC2", "space_group": "P6_3/mmc", "property": "magnetic ground state among collinear orders", "method": {"name": "r²SCAN", "program": "dft", "known_error": "On metals of V to Ni other than oxides and halides in our tests, it told rightly whether a magnet has a net moment or is an antiferromagnet in 82 of 96, made strong magnets' net moments 14% too large on average, and gave moments to 13 of 22 that have no magnetic order. Its competing phases and elements may have used any of our builds. Put on one zero, their energies agreed within 0.13 meV per atom in nine of ten, but about one magnetic run in fifty ended in another state."}, "notes": ["The moments are spins alone, and a site's is that within a sphere whose radius is about 0.4 of its atom's shortest bond.", "The polarisation is averaged over about 0.1 eV.", "Moments that are too large can reverse the polarisation's sign, as they do in iron.", "In our tests r²SCAN made most magnetic metals' net moments too large, a few by over half. A weak moment can be several times too large, and even a large one may not be real."], "caution": "Some of these results are doubtful; see the notes after them.", "values": {"magnetic_order": "ferromagnetic", "kind_of_order_is_decided_in_this_method": true, "net_moment_μB_per_formula_unit": 0.62, "magnetisation_T": 0.19, "site_moments_μB": {"V": 0.45}, "spin_polarisation_at_fermi_level_percent": 37, "list_of_orders": [{"order": "parallel spins", "energy_meV_per_magnetic_atom": 0}, {"order": "spins opposed in 1/4 of the V–V pairs at 5.19 Å", "energy_meV_per_magnetic_atom": 6.3}, {"order": "spins opposed in half of the V–V pairs at 5.19 Å", "energy_meV_per_magnetic_atom": 12.0}, {"order": "no moments", "energy_meV_per_magnetic_atom": 17.3}]}, "structure": {"cell": {"a": 2.995, "c": 9.782}, "sites": [["Ti", "2a", 0, 0, 0], ["V", "2c", "1/3", "2/3", 0.25], ["C", "4f", "1/3", "2/3", 0.6289]], "relaxed_in": "r²SCAN", "starting_structure": "a calculated one from the Alexandria database"}, "ground_state": {"method": "r²SCAN", "program": "dft", "energy_above_hull_meV_per_atom": 85}, "notes_on_the_results": {"notes": ["By their coarse meshes of k-points, the list's energies can be several meV off.", "Another structure of this formula, one from the Materials Project in space group R-3m, lies 61 meV per atom below the crystal.", "DFT often gives a metal weak moments that the real one lacks, so this one's may not be real.", "This is the lowest state found from nine collinear starts. The list's distances and energies, per V, are from rougher runs with fewer k-points, on the structure relaxed from parallel spins. With the two compared states relaxed and with the full k-points, the best other state lies 5.0 meV per V higher."]}}